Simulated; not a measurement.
{"formula": "Na3Li(CO3)2", "space_group": "C2/m", "property": "relaxed structure and formation energy", "method": {"name": "r²SCAN", "program": "dft", "known_error": "On oxides and halides in our tests, it missed measured formation enthalpies by 0.07 eV per atom and volumes by 1% on average. Its competing phases and elements may have used any of our builds. Put on one zero, their energies agreed within 0.13 meV per atom in nine of ten, but about one magnetic run in fifty ended in another state."}, "notes": ["A learned potential took the relaxation's first steps, and DFT finished it. No distortion of lower symmetry was looked for, except any that an order of spins or orbitals brings, so the crystal may be unstable against one.", "The hull is built from a list of measured and predicted phases of these elements, in the same method. Most of those were relaxed by a learned potential and then loosely by DFT, which in a few left the potential's cell as it was.", "A label such as Na1 counts that element's sites, in the structure's order.", "The formation energy is relative to bcc Na, bcc Li, graphite and O₂ molecules.", "Our list of phases has no other structure of this formula, so none was compared.", "The gap in r²SCAN is typically 20 to 30% too narrow, by our tests."], "values": {"formation_energy_eV_per_atom": -1.897, "energy_above_hull_meV_per_atom": 19, "cohesive_energy_eV_per_atom": 4.99, "band_gap_eV": 5.1, "gap_is_direct": false, "least_direct_gap_eV": 5.13, "density_g_per_cm3": 2.61, "volume_Å3_per_atom": 10.41, "magnetic_order": "none", "dimensions_of_bonding": 3, "is_polar": false, "nearest_neighbours_Å": {"C–O": 1.29, "Li–O": 2.12, "Na–O": 2.29}, "neighbours": {"Na1": "6 O (4 at 2.29 and 2 at 2.30 Å) [NaO₆ octahedron, angles 77 to 103°]", "Na2": "9 O at 2.53 to 2.66 Å, 5 C at 2.70 to 3.08 Å, 1 Na at 2.98 Å and 2 Li at 3.09 Å", "Li": "6 O (4 at 2.12 and 2 at 2.26 Å) [LiO₆ octahedron, angles 85 to 95°]", "C": "3 O at 1.29 Å and 7 Na at 2.70 to 3.15 Å", "O1": "1 C at 1.29 Å, 1 Li at 2.26 Å and 4 Na (1 at 2.30, 2 at 2.59 and 1 at 2.62 Å)", "O2": "1 C at 1.29 Å, 1 Li at 2.12 Å and 4 Na at 2.29 to 2.66 Å"}, "shortest_distances_of_other_pairs_Å": {"Na–Li": 2.89}, "lowest_mixture_of_other_formulas": [{"formula": "Na2CO3", "space_group": "P2_1/c", "share_of_atoms": 0.5, "formation_energy_eV_per_atom": -1.877, "structure_is_by_analogy": true}, {"formula": "NaLiCO3", "space_group": "P1", "share_of_atoms": 0.5, "formation_energy_eV_per_atom": -1.954, "structure_is_from": "the Materials Project"}], "energy_above_that_mixture_meV_per_atom": 19}, "structure": {"cell": {"a": 8.7, "b": 5.09, "c": 5.774, "beta": 102.32}, "sites": [["Na", "2a", 0, 0, 0], ["Na", "4i", 0.333, 0, 0.2664], ["Li", "2c", 0, 0, 0.5], ["C", "4i", 0.3358, 0, 0.7341], ["O", "4i", 0.2075, 0, 0.8113], ["O", "8j", 0.0998, 0.2814, 0.3057]], "relaxed_in": "r²SCAN", "before_relaxation": {"source": "a calculated one, made by putting other elements into a structure from the Materials Project or the Crystallography Open Database and relaxing it with the learned potential PET-OMat", "space_group": "C2/m", "cell": {"a": 8.871, "b": 5.146, "c": 5.926, "beta": 101.24}, "sites": [["Na", "2a", 0, 0, 0], ["Na", "4i", 0.3325, 0, 0.2657], ["Li", "2c", 0, 0, 0.5], ["C", "4i", 0.3362, 0, 0.7329], ["O", "4i", 0.2063, 0, 0.8034], ["O", "8j", 0.0984, 0.2815, 0.3031]]}}, "notes_on_the_results": {"notes": ["Through its 6 O, Na1 shares faces with 2 Na and 2 Li, edges with 4 Na, and corners with 4 Na (Na–O–Na 161°) and 6 C. Through its 9 O, Na2 shares faces with 2 Na and 2 Li, edges with 6 Na, 1 Li and 4 C, and corners with 8 Na, 1 Li and 1 C. Through its 6 O, Li shares faces with 6 Na, edges with 2 Na, and corners with 2 Na and 6 C. Through its 3 O, C shares edges with 4 Na, and corners with 4 Na and 3 Li.", "No moments survive from a start with parallel spins.", "The band gap is indirect, from the zone-boundary point k = (0, 0, 0.5) to Γ. The least direct gap lies at Γ. Here k is in the reciprocal axes of the conventional cell."]}, "run_times": {"relaxation_and_ground_state": ["The learned potential PET-MAD, first guess at the structure, which DFT may not use (12 atoms): 15 s on 4 vCPUs (AMD EPYC).", "r²SCAN single point, 2 runs (12 atoms): 8 s (72 k-points, spin-polarised) and 10 s (360 k-points) on 4 vCPUs (AMD EPYC).", "r²SCAN relaxation (12 atoms, 72 k-points, 6 steps): 8 s on 4 vCPUs (AMD EPYC).", "r²SCAN single point with band energies, 2 runs (12 atoms, 72 k-points): 5 s (bands at 10 k-points) and 7 s (bands at 114 k-points) on 4 vCPUs (AMD EPYC).", "Together these used 3.5 vCPU-minutes."]}}